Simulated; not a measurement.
{"formula": "Rh8GeSb2", "space_group": "Immm", "property": "plasma frequency and Fermi velocity", "method": {"name": "r²SCAN", "program": "The DFT code and BoltzTraP2 26.3.1", "known_error": "In our tests on 28 metals, its plasma frequencies missed the measured ones by 13% in the median and were mostly too high, most of all in the magnets Fe and FeSn, at 1.7 and 2.6 times the measured."}, "notes": ["BoltzTraP2 interpolated the bands from 524 irreducible k-points. The sums over the Fermi surface are at 300 K, without spin–orbit coupling. The plasma frequency is Drude's, unscreened. All electrons are taken to have one mean free path λ, which isn't calculated. Correlations that make electrons heavier are left out."], "values": {"plasma_frequency_eV": 2.83, "rms_fermi_velocity_1e5_m_per_s": 3.74, "resistivity_times_mean_free_path_1e-16_ohm_m2": 25.5, "lowest_plasma_frequency_eV": 2.46, "highest_plasma_frequency_eV": 3.23, "resistivity_times_mean_free_path_along_best_axis_1e-16_ohm_m2": 20.2, "resistivity_times_mean_free_path_along_worst_axis_1e-16_ohm_m2": 31.7}, "structure": {"cell": {"a": 3.942, "b": 7.321, "c": 11.872}, "sites": [["Rh", "4g", 0, 0.22, 0], ["Rh", "4i", 0, 0, 0.1751], ["Rh", "8l", 0, 0.2591, 0.333], ["Ge", "2b", 0, 0.5, 0.5], ["Sb", "4j", 0.5, 0, 0.3511]], "relaxed_in": "r²SCAN", "starting_structure": "a calculated one from the Alexandria database"}, "ground_state": {"method": "r²SCAN", "program": "dft", "energy_above_hull_meV_per_atom": 67, "magnetic_order": "none"}, "notes_on_the_results": {"notes": ["The plasma frequency is 3.23 eV along a, 2.73 along b and 2.46 along c, with a root mean square of 2.83. On their own k-mesh, these sums have 0.34 states per eV and atom at the Fermi level.", "The resistivity times λ is 20.2 × 10⁻¹⁶ Ω m² along a, 27.0 along b and 31.7 along c, with a harmonic mean of 25.5."]}, "run_times": {"this_property": ["r²SCAN single point with band energies, 5 runs (11 atoms, 300 k-points): from 12 s (bands at 78 k-points) to 25 s (bands at 524 k-points) on 16 vCPUs, summing to 91 s.", "BoltzTraP2, band interpolation and Boltzmann transport, 3 runs (11 atoms, 8 bands): from 3 s (78 irreducible k-points) to 6 s (524 irreducible k-points) on 4 vCPUs (AMD EPYC), summing to 12 s.", "Together these used 25 vCPU-minutes."]}}